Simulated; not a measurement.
{"series": "Crystals in Pnma with 4 Nb, 4 Ni and 4 X in the primitive cell: Hall coefficients", "what_changes": "the element X, and at times its site or the structure's type", "about": "These values are gathered from the members' own records, and the series may have further members that aren't given here. A pair of members is compared in the methods that have both. The methods disagree on it if two put it in opposite orders, each by more than any stated margin, and it's otherwise too close to tell if one is within that margin. Signs are counted likewise. A percentage is null where the mean size is within the margin. Agreement between methods doesn't show that they're right.", "quantities": [{"quantity": "the mean weak-field Hall coefficient at 295 K, for equal mean free paths, in 1e-10 m³/C", "methods_and_checks": ["Plane-wave PAW DFT, on perfect crystals at zero pressure, some of which may really be disordered, or stable only at another pressure or temperature. The main method is r²SCAN. Every method takes the main one's 0 K lattice. The transport is semiclassical, and the scattering isn't calculated: all states are assumed to have equal paths. The mean is a third of the Hall tensor's trace, and is negative for electrons. Our Hall coefficients missed their lab check, which was fixed beforehand for equal paths. In 15 nonmagnetic compounds at room temperature, two of them silicides and none an aluminide, the main method's differed from the measured ones by a median 59%, with one sign wrong, and 5 of 14 elements' signs were wrong too. For equal times the compounds' differed by 57%, with no sign wrong. With the phonons' own scattering they differed by 39%, with no sign wrong, in the 14 that gave a value. Most of the measurements are of films or were read off figures, and three doubtful ones were left out. Other studies of three of our worst misses, which we looked for only afterwards, differ from those used by up to tenfold and lie nearer to ours, so these figures may overstate our errors up to twofold."], "members": [{"member": "NbNiSi (Pnma)", "note": "In HSE06 the program warned of a possible lower state, with a gap or unpaired spins, though true metals can get that warning too. None was searched for. For a field along at least one axis, the Hall coefficient's sign depends on the scattering. In r²SCAN its bands' parts of the mean Hall coefficient for equal paths nearly cancel, so unequal scattering could change even its sign.", "r²SCAN": -1.64, "PBEsol": -1.48, "LAK": -1.83, "HSE06": -2.1, "r²SCAN with spin–orbit coupling": -1.61}, {"member": "NbNiP (Pnma)", "note": "The mean Hall coefficient's sign depends on the scattering: r²SCAN's for equal paths is the opposite of that for equal times, and so may be wrong. In r²SCAN its bands' parts of the mean Hall coefficient for equal paths nearly cancel, so unequal scattering could change even its sign.", "r²SCAN": 2.2, "PBEsol": 1.42, "LAK": 4.2, "HSE06": 4.67, "r²SCAN with spin–orbit coupling": 2.02}, {"member": "NbNiGe (Pnma)", "note": "In HSE06 the program warned of a possible lower state, with a gap or unpaired spins, though true metals can get that warning too. None was searched for. In r²SCAN its bands' parts of the mean Hall coefficient for equal paths nearly cancel, so unequal scattering could change even its sign. In r²SCAN its ρλ differs 2.2-fold between directions, so a polycrystal's Hall coefficient can lie far from this mean.", "r²SCAN": -0.385, "PBEsol": 0.081, "LAK": -0.769, "HSE06": 0.43, "r²SCAN with spin–orbit coupling": -0.251}, {"member": "NbNiAs (Pnma)", "note": "In r²SCAN its bands' parts of the mean Hall coefficient for equal paths nearly cancel, so unequal scattering could change even its sign.", "r²SCAN": 16.2, "PBEsol": 14.3, "LAK": 17.3, "HSE06": 20.5, "r²SCAN with spin–orbit coupling": 16.8}], "agreement": {"margin": 0.05, "all methods": {"on_each_member's_sign": {"agree": 3, "disagree": 1}, "on_each_pair's_order": {"agree": 6, "disagree": 0}}, "PBEsol against r²SCAN": {"on_each_member's_sign": {"agree": 3, "disagree": 1}, "on_each_pair's_order": {"agree": 6, "disagree": 0}, "mean_difference": -0.513, "mean_absolute_difference_as_percent_of_the_mean_size": 16.2, "mean_absolute_difference_in_changes_between_members_as_percent_of_their_mean_size": 14.3}, "LAK against r²SCAN": {"on_each_member's_sign": {"agree": 4, "disagree": 0}, "on_each_pair's_order": {"agree": 6, "disagree": 0}, "mean_difference": 0.632, "mean_absolute_difference_as_percent_of_the_mean_size": 18.0, "mean_absolute_difference_in_changes_between_members_as_percent_of_their_mean_size": 15.0}, "HSE06 against r²SCAN": {"on_each_member's_sign": {"agree": 3, "disagree": 1}, "on_each_pair's_order": {"agree": 6, "disagree": 0}, "mean_difference": 1.78, "mean_absolute_difference_as_percent_of_the_mean_size": 39.4, "mean_absolute_difference_in_changes_between_members_as_percent_of_their_mean_size": 28.4}, "r²SCAN with spin–orbit coupling against r²SCAN": {"on_each_member's_sign": {"agree": 4, "disagree": 0}, "on_each_pair's_order": {"agree": 6, "disagree": 0}, "mean_difference": 0.146, "mean_absolute_difference_as_percent_of_the_mean_size": 4.6, "mean_absolute_difference_in_changes_between_members_as_percent_of_their_mean_size": 4.4}}}, {"quantity": "the mean weak-field Hall coefficient at 295 K, for equal relaxation times, in 1e-10 m³/C", "methods_and_checks": ["Plane-wave PAW DFT, on perfect crystals at zero pressure, some of which may really be disordered, or stable only at another pressure or temperature. The main method is r²SCAN. Every method takes the main one's 0 K lattice. The transport is semiclassical, and the scattering isn't calculated: all states are assumed to have equal times. The mean is a third of the Hall tensor's trace, and is negative for electrons. Our Hall coefficients missed their lab check, which was fixed beforehand for equal paths. In 15 nonmagnetic compounds at room temperature, two of them silicides and none an aluminide, the main method's differed from the measured ones by a median 59%, with one sign wrong, and 5 of 14 elements' signs were wrong too. For equal times the compounds' differed by 57%, with no sign wrong. With the phonons' own scattering they differed by 39%, with no sign wrong, in the 14 that gave a value. Most of the measurements are of films or were read off figures, and three doubtful ones were left out. Other studies of three of our worst misses, which we looked for only afterwards, differ from those used by up to tenfold and lie nearer to ours, so these figures may overstate our errors up to twofold."], "members": [{"member": "NbNiSi (Pnma)", "note": "In HSE06 the program warned of a possible lower state, with a gap or unpaired spins, though true metals can get that warning too. None was searched for. For a field along at least one axis, the Hall coefficient's sign depends on the scattering. In r²SCAN its bands' parts of the mean Hall coefficient for equal paths nearly cancel, so unequal scattering could change even its sign.", "r²SCAN": -4.5, "PBEsol": -3.83, "LAK": -4.94, "HSE06": -5.57, "r²SCAN with spin–orbit coupling": -4.27}, {"member": "NbNiP (Pnma)", "note": "The mean Hall coefficient's sign depends on the scattering: r²SCAN's for equal paths is the opposite of that for equal times, and so may be wrong. In r²SCAN its bands' parts of the mean Hall coefficient for equal paths nearly cancel, so unequal scattering could change even its sign.", "r²SCAN": -6.14, "PBEsol": -3.84, "LAK": -5.29, "HSE06": -7.38, "r²SCAN with spin–orbit coupling": -7.04}, {"member": "NbNiGe (Pnma)", "note": "In HSE06 the program warned of a possible lower state, with a gap or unpaired spins, though true metals can get that warning too. None was searched for. In r²SCAN its bands' parts of the mean Hall coefficient for equal paths nearly cancel, so unequal scattering could change even its sign. In r²SCAN its ρλ differs 2.2-fold between directions, so a polycrystal's Hall coefficient can lie far from this mean.", "r²SCAN": -2.0, "PBEsol": -1.32, "LAK": -2.64, "HSE06": -0.788, "r²SCAN with spin–orbit coupling": -1.77}, {"member": "NbNiAs (Pnma)", "note": "In r²SCAN its bands' parts of the mean Hall coefficient for equal paths nearly cancel, so unequal scattering could change even its sign.", "r²SCAN": 7.17, "PBEsol": 7.35, "LAK": 7.39, "HSE06": 8.41, "r²SCAN with spin–orbit coupling": 5.56}], "agreement": {"margin": 0.05, "all methods": {"on_each_member's_sign": {"agree": 4, "disagree": 0}, "on_each_pair's_order": {"agree": 5, "disagree": 0, "too_close_to_tell": 1}}, "PBEsol against r²SCAN": {"on_each_member's_sign": {"agree": 4, "disagree": 0}, "on_each_pair's_order": {"agree": 5, "disagree": 0, "too_close_to_tell": 1}, "mean_difference": 0.957, "mean_absolute_difference_as_percent_of_the_mean_size": 19.3, "mean_absolute_difference_in_changes_between_members_as_percent_of_their_mean_size": 15.0}, "LAK against r²SCAN": {"on_each_member's_sign": {"agree": 4, "disagree": 0}, "on_each_pair's_order": {"agree": 6, "disagree": 0}, "mean_difference": -0.0025, "mean_absolute_difference_as_percent_of_the_mean_size": 10.9, "mean_absolute_difference_in_changes_between_members_as_percent_of_their_mean_size": 12.1}, "HSE06 against r²SCAN": {"on_each_member's_sign": {"agree": 4, "disagree": 0}, "on_each_pair's_order": {"agree": 6, "disagree": 0}, "mean_difference": 0.0355, "mean_absolute_difference_as_percent_of_the_mean_size": 24.0, "mean_absolute_difference_in_changes_between_members_as_percent_of_their_mean_size": 22.9}, "r²SCAN with spin–orbit coupling against r²SCAN": {"on_each_member's_sign": {"agree": 4, "disagree": 0}, "on_each_pair's_order": {"agree": 6, "disagree": 0}, "mean_difference": -0.513, "mean_absolute_difference_as_percent_of_the_mean_size": 15.0, "mean_absolute_difference_in_changes_between_members_as_percent_of_their_mean_size": 15.7}}}, {"quantity": "the transverse magnetoresistance at 295 K, in 10 T and for a path of 10 nm, in %", "methods_and_checks": ["Plane-wave PAW DFT, on perfect crystals at zero pressure, some of which may really be disordered, or stable only at another pressure or temperature. The main method is r²SCAN. Every method takes the main one's 0 K lattice. The transport is semiclassical, and the scattering isn't calculated: all states are assumed to have equal paths. It's a mean over three axes at right angles, and has no lab check."], "members": [{"member": "NbNiSi (Pnma)", "note": "In HSE06 the program warned of a possible lower state, with a gap or unpaired spins, though true metals can get that warning too. None was searched for.", "r²SCAN": 2.4, "PBEsol": 2.4, "LAK": 2.5, "HSE06": 2.7, "r²SCAN with spin–orbit coupling": 3.4}, {"member": "NbNiP (Pnma)", "r²SCAN": 6.9, "PBEsol": 6.5, "LAK": 6.9, "HSE06": 7.8, "r²SCAN with spin–orbit coupling": 7.3}, {"member": "NbNiGe (Pnma)", "note": "In HSE06 the program warned of a possible lower state, with a gap or unpaired spins, though true metals can get that warning too. None was searched for.", "r²SCAN": 2.1, "PBEsol": 2.1, "LAK": 2.1, "HSE06": 2.0, "r²SCAN with spin–orbit coupling": 2.9}, {"member": "NbNiAs (Pnma)", "r²SCAN": 7.8, "PBEsol": 7.6, "LAK": 7.8, "HSE06": 8.7, "r²SCAN with spin–orbit coupling": 8.0}], "agreement": {"margin": 0.01, "all methods": {"on_each_member's_sign": {"agree": 4, "disagree": 0}, "on_each_pair's_order": {"agree": 6, "disagree": 0}}, "PBEsol against r²SCAN": {"on_each_member's_sign": {"agree": 4, "disagree": 0}, "on_each_pair's_order": {"agree": 6, "disagree": 0}, "mean_difference": -0.15, "mean_absolute_difference_as_percent_of_the_mean_size": 3.1, "mean_absolute_difference_in_changes_between_members_as_percent_of_their_mean_size": 6.5}, "LAK against r²SCAN": {"on_each_member's_sign": {"agree": 4, "disagree": 0}, "on_each_pair's_order": {"agree": 6, "disagree": 0}, "mean_difference": 0.025, "mean_absolute_difference_as_percent_of_the_mean_size": 0.5, "mean_absolute_difference_in_changes_between_members_as_percent_of_their_mean_size": 1.4}, "HSE06 against r²SCAN": {"on_each_member's_sign": {"agree": 4, "disagree": 0}, "on_each_pair's_order": {"agree": 6, "disagree": 0}, "mean_difference": 0.5, "mean_absolute_difference_as_percent_of_the_mean_size": 11.5, "mean_absolute_difference_in_changes_between_members_as_percent_of_their_mean_size": 16.7}, "r²SCAN with spin–orbit coupling against r²SCAN": {"on_each_member's_sign": {"agree": 4, "disagree": 0}, "on_each_pair's_order": {"agree": 6, "disagree": 0}, "mean_difference": 0.6, "mean_absolute_difference_as_percent_of_the_mean_size": 12.5, "mean_absolute_difference_in_changes_between_members_as_percent_of_their_mean_size": 13.0}}}]}